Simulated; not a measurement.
{"formula": "Na8CmO6", "space_group": "P-1", "property": "magnetic ground state among collinear orders", "method": {"name": "r²SCAN", "program": "dft", "known_error": "On compounds of Ce, Yb and the actinides in our tests, it told rightly whether a magnet has a net moment or is an antiferromagnet in 29 of 41, and gave moments to 30 of 43 that have no magnetic order."}, "notes": ["The moments are spins alone, and a site's is that within a sphere whose radius is about 0.4 of its atom's shortest bond.", "A label such as O1 counts that element's sites, in the structure's order.", "The values with spin–orbit coupling rest on a further run, with no atom moved and the spins started along c. All the others leave it out.", "Nearly all the compounds of Cm from which the hull is built are copies of like elements' compounds, so a missing competing phase is likelier than usual.", "A partly filled 5f shell has several states in r²SCAN, and a calculation can end in one that is up to 0.1 eV per atom above the lowest, with another gap and another ranking of the magnetic orders. An order of the 5f electrons can distort a crystal far more here than it really does: in our tests it strained a cubic one by 3.5%.", "The moments on curium are the spins alone, without the orbital moment, which opposes the spin and is usually as large or larger. The real moments on curium, and their order, may be quite different, or they may vanish.", "r²SCAN puts the filled 5f levels of curium too high and the empty ones too low, so the real gap may be much wider than r²SCAN's, as it was by 1.5 to 2 eV in our tests of three dioxides.", "With spin–orbit coupling a gap in r²SCAN is usually too narrow, so it needn't be nearer the real one than the gap without."], "caution": "Some of these results are doubtful; see the notes after them.", "values": {"magnetic_order": "ferromagnetic", "kind_of_order_is_decided_in_this_method": true, "net_moment_μB_per_formula_unit": 6.0, "magnetisation_T": 0.34, "site_moments_μB": {"Cm": 5.64, "O1": -0.15}, "with_spin_orbit": {"sizes_of_spin_moments_μB": {"Cm": 5.44, "O": {"from": 0.01, "to": 0.14}}, "net_spin_moment_μB_per_formula_unit": 5.87}, "without_it_on_the_same_k_points": {"sizes_of_spin_moments_μB": {"Cm": 5.64, "O": {"from": 0.0, "to": 0.15}}, "net_spin_moment_μB_per_formula_unit": 6.0}, "list_of_orders_from_another_structure_or_filling": [{"order": "parallel spins", "energy_meV_per_magnetic_atom": 0}, {"order": "spins opposed in all of the Cm–Cm pairs at 6.21 Å, all at 6.43 Å and none at 6.71 Å", "energy_meV_per_magnetic_atom": 2.8}, {"order": "spins opposed in none of the Cm–Cm pairs at 6.21 Å, all at 6.43 Å and none at 6.71 Å", "energy_meV_per_magnetic_atom": 3.3}, {"order": "spins opposed in none of the Cm–Cm pairs at 6.21 Å, none at 6.43 Å and all at 6.71 Å", "energy_meV_per_magnetic_atom": 4.1}]}, "structure": {"cell": {"a": 6.214, "b": 6.43, "c": 6.713, "alpha": 92.49, "beta": 115.31, "gamma": 117.87}, "sites": [["Na", "2i", 0.1538, 0.2448, 0.6543], ["Na", "2i", 0.2651, 0.5024, 0.3653], ["Na", "2i", 0.288, 0.6312, 0.974], ["Na", "2i", 0.4071, 0.903, 0.651], ["Cm", "1a", 0, 0, 0], ["O", "2i", 0.1126, 0.9002, 0.7647], ["O", "2i", 0.1521, 0.7732, 0.2313], ["O", "2i", 0.4606, 0.3669, 0.2212]], "relaxed_in": "r²SCAN", "starting_structure": "a guess, made by putting other elements into another crystal's structure, with its cell estimated from like compounds, by learned potentials and a fit to DFT's volumes"}, "ground_state": {"method": "r²SCAN", "program": "dft", "energy_above_hull_meV_per_atom": 30}, "notes_on_the_results": {"notes": ["By their coarse meshes of k-points, the list's energies can be several meV off.", "The runs in the list of orders had another structure, spin state or filling of the orbitals than the ground state, so their energies don't measure the coupling of its spins.", "The crystal's relaxation began in space group R-3 with 15 atoms in the primitive cell, and didn't keep that symmetry.", "This is the lowest state found from 12 collinear starts. The list's distances and energies, per Cm, are from rougher runs with fewer k-points, on one structure close to the final one. With the two compared states relaxed and with the full k-points, the best other state lies 2.8 meV per Cm higher. The list leaves out further states, from +4.8 up.", "The starting structure's symmetry leaves electrons in a partly filled degenerate level, so strains that split it were tried too, and led to this state.", "Parallel spins gain 128 meV per Cm on leaving the crystal's symmetry, under which the electrons share a degenerate level's orbitals equally. That comes from filling some of those orbitals rather than others, together with the distortion, and mostly from the filling if the atoms hardly move.", "Spin–orbit coupling, which the search of orders leaves out, splits an f shell's levels by itself, so the real crystal may gain nothing by distorting."]}}